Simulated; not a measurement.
{"material": "amorphous SiO₂/largely crystalline HfO₂ with an oxide layer of 75% Pb and 25% Sr", "family": "dipole layers between amorphous silica and largely crystalline hafnia", "design": {"dopant": "Pb", "codopant": "Sr", "share": 25}, "added_cations_1e14_per_cm2": {"Pb": 5.44, "Sr": 1.81}, "method": "Learned potentials made this structure. NEP89 quenched the two films, and PET-MAD relaxed them, and then, with every mass set to 25 u, melted the middle of the stack at 5000 K, held it at 3200 K for 4.5 ps, cooled it to 1400 K in 9 ps and then to 100 K, and relaxed it. r²SCAN at 500 eV (PAW, Γ point, dipole correction) then relaxed it for up to 12 steps, towards 0.12 eV/Å. Atoms tagged 0 stayed where the potentials put them, and those tagged 2 moved as one body. The undoped stacks' and crystalline oxides' values were calculated beforehand in the DFT code, with the same PAW files. A threshold shift is the vacuum step of a blank, which is the same stack with a layer of HfO₂, less this stack's.", "check_against_measurements": "This method missed its check: for six elements, differences between mean shifts were 0.32 V off, where 0.25 was allowed and predicting no change gives 0.44. That supports a large change's direction, and not its size. The other quantities are unchecked. No measured shift was compared for Pb. Measured with Sr alone, in other stacks: the most negative of five caps of unknown dose (Kirsch et al., Applied Physics Letters, 2008), whose shifts were 0.25 to 0.6 V in size (Sivasubramani et al., VLSI Symposium 2007).", "limits": "There is no silicon channel, gate metal or fixed charge, and the layer was put at the interface by hand. The potentials have no explicit long-range electrostatics. PET-MAD's energies favour large dipoles more than r²SCAN's do, so it probably exaggerates differences between layers. The slab's free faces can set its gap. The melt's height is fixed by an assumed volume for each oxide, which the added thickness mostly repeats.", "note": "This is one small glass. Its step scatters from glass to glass by 0.6 to 1.2 V, depending on the layer, so only the mean of many is a prediction. A state's shares are as the DFT code divides it among the atoms, and another division would give other shares.", "zero_of_the_shifts": "The blank only adds HfO₂ to HfO₂, which should shift nothing, yet its vacuum step lies 0.26 ± 0.05 V from that of the stack with no layer, for an unknown cause. So the zero of these shifts is unsure by about that much, and those from the blank were mostly more negative than the measured ones.", "threshold_shift_of_all_cells_V": {"mean": -1.01, "standard_error": 0.082, "cells": 128, "mean_from_the_stack_with_no_layer": -0.745}, "r2SCAN": {"vacuum_step_hafnia_less_silica_eV": 0.748, "slab_gap_eV": 3.563, "highest_filled_state_shares": {"Si": 0.01, "O": 0.78, "Hf": 0.04, "Pb": 0.17, "Sr": 0.0}, "lowest_empty_state_shares": {"Si": 0.06, "O": 0.43, "Hf": 0.02, "Pb": 0.49, "Sr": 0.0}, "threshold_shift_V": -1.144, "largest_force_left_eV_per_angstrom": 0.179, "dopants": {"Pb": {"effective_coordination_number": 4.0, "oxygen_bond_angstrom": 2.417, "share_of_its_oxygens_on_Si": 0.5, "share_of_its_oxygens_on_Hf": 0.68}, "Sr": {"effective_coordination_number": 5.06, "oxygen_bond_angstrom": 2.511, "share_of_its_oxygens_on_Si": 0.55, "share_of_its_oxygens_on_Hf": 0.64}}, "Si_O_Si_bridges": 42, "oxygens_on_one_Si": 13, "O_O_bonds": 0}, "structure_from_the_learned_potentials": {"cell_angstrom": [10.5, 10.5, 30.0], "elements": "Si O O Si Si Si Si O O Si Si O Si O O O O O O Si O O Si O O O O Si O Si O Si O O O O O O Si O O O Si O Si O Si Si O Si O Si Si O O Si O O O O O O O Si O Si O O O O O O O O O O Hf O O O O O O Hf Hf O Hf Hf Hf Hf O Hf O O Hf Hf Hf O O O O O O Hf Hf O O O O O O O Hf O O Hf O O O O O Hf O Hf O O O O O O O Hf O Hf O Hf Hf O O O Hf O Hf Hf Pb O Pb O Pb Sr Pb Sr Pb O O O O O O Pb", "tags": "1110011111001010100011011001101010001010101110000111001010011011011101011112112112111111121112112111212211211121221112212111221212211211211122111111111111111111", "positions_angstrom": [[2.83, 1.212, 11.27], [5.733, 3.318, 12.65], [2.022, 6.255, 10.132], [3.596, 3.694, 6.423], [5.059, 10.08, 8.243], [6.226, 4.304, 11.47], [7.207, 7.174, 16.242], [1.83, 0.299, 10.344], [1.007, 10.495, 14.417], [1.747, 7.47, 11.184], [6.963, 6.134, 8.011], [6.933, 4.547, 8.301], [0.445, 10.078, 10.694], [4.485, 0.013, 5.033], [7.002, 0.987, 13.185], [4.47, 0.942, 7.547], [1.918, 1.66, 12.534], [0.477, 1.61, 7.69], [4.698, 9.013, 7.096], [1.615, 8.083, 6.882], [5.721, 6.493, 15.997], [10.205, 5.733, 9.172], [4.222, 6.594, 6.376], [0.709, 4.476, 11.47], [4.946, 4.49, 10.442], [10.227, 4.294, 7.032], [6.672, 10.283, 8.41], [0.56, 1.087, 13.309], [6.831, 3.243, 14.954], [5.058, 1.201, 6.03], [7.492, 3.589, 10.67], [3.952, 9.093, 5.632], [9.905, 10.456, 9.499], [4.401, 7.62, 5.096], [2.312, 8.982, 5.673], [0.42, 6.954, 6.81], [1.22, 6.783, 12.56], [8.428, 6.353, 7.308], [4.383, 3.273, 9.48], [5.656, 6.439, 7.119], [0.55, 8.465, 10.704], [4.059, 3.789, 7.971], [4.401, 9.195, 11.362], [3.296, 2.451, 10.331], [7.102, 3.2, 9.135], [4.502, 2.638, 5.579], [7.608, 0.792, 7.511], [0.862, 3.185, 7.507], [8.03, 2.126, 8.382], [6.752, 7.239, 10.953], [2.966, 8.404, 11.576], [0.957, 5.006, 9.938], [9.959, 5.845, 7.549], [2.048, 3.235, 6.407], [7.79, 8.307, 11.604], [10.395, 0.1, 7.944], [7.068, 6.934, 9.397], [1.39, 3.783, 8.934], [3.802, 5.15, 5.775], [4.515, 9.69, 9.689], [5.258, 7.79, 10.994], [8.996, 0.065, 7.082], [10.119, 2.218, 13.84], [6.157, 2.261, 13.873], [0.916, 9.347, 7.683], [0.634, 5.26, 12.929], [5.722, 2.359, 9.315], [5.064, 9.04, 13.03], [6.688, 1.162, 6.195], [5.006, 1.323, 14.604], [2.917, 7.122, 7.291], [6.717, 5.82, 11.846], [3.011, 6.13, 17.484], [0.906, 0.137, 17.712], [9.519, 10.087, 20.283], [6.748, 0.341, 24.967], [4.425, 7.667, 17.204], [6.404, 3.541, 20.537], [8.678, 6.118, 23.327], [4.258, 1.083, 17.774], [3.233, 7.594, 15.41], [9.942, 4.077, 22.586], [5.102, 7.143, 19.112], [6.269, 0.486, 17.447], [7.816, 3.487, 19.018], [3.91, 2.45, 20.806], [3.038, 1.52, 19.259], [5.597, 5.449, 20.135], [0.11, 2.504, 21.586], [5.276, 5.918, 23.836], [9.188, 7.685, 21.17], [5.654, 2.297, 21.996], [6.089, 10.013, 19.179], [3.589, 9.509, 23.795], [4.712, 8.843, 20.186], [10.368, 6.026, 21.846], [7.615, 7.696, 22.621], [3.654, 5.028, 20.102], [7.406, 0.291, 15.79], [1.559, 4.938, 14.242], [6.661, 4.919, 24.811], [9.365, 2.788, 17.777], [0.381, 7.618, 23.091], [5.508, 9.96, 23.776], [9.965, 1.178, 18.805], [6.692, 8.434, 20.937], [7.422, 2.784, 22.877], [6.22, 6.126, 22.013], [9.07, 2.372, 20.299], [6.333, 4.882, 18.362], [2.0, 2.581, 22.712], [8.302, 0.202, 18.219], [2.753, 0.652, 22.539], [6.074, 7.988, 23.947], [8.67, 5.277, 19.49], [9.652, 6.262, 18.112], [3.615, 7.795, 21.512], [6.394, 0.373, 22.16], [4.634, 4.204, 22.814], [0.618, 5.16, 17.221], [3.522, 6.649, 24.339], [2.884, 4.137, 21.838], [3.433, 8.945, 18.444], [7.979, 9.017, 19.379], [8.557, 9.375, 23.238], [9.901, 0.909, 22.682], [3.499, 10.434, 20.804], [8.913, 2.505, 24.916], [0.664, 6.322, 19.686], [1.849, 5.744, 22.304], [4.469, 1.395, 23.363], [1.974, 4.896, 18.851], [7.356, 8.091, 14.851], [8.19, 1.033, 23.797], [5.088, 9.464, 16.171], [10.137, 9.398, 22.102], [8.315, 4.16, 24.012], [9.6, 8.203, 18.341], [1.156, 1.21, 20.238], [6.619, 2.399, 17.763], [2.472, 7.776, 23.094], [1.467, 9.708, 22.843], [1.717, 6.269, 15.801], [6.183, 9.967, 14.526], [9.9, 9.752, 16.064], [9.613, 5.456, 13.427], [5.237, 3.811, 16.665], [2.41, 3.071, 18.222], [1.281, 8.827, 19.327], [2.966, 0.214, 15.833], [4.605, 6.89, 13.706], [9.179, 3.698, 15.368], [9.301, 7.704, 13.467], [1.219, 3.908, 20.525], [0.334, 7.566, 15.831], [7.068, 8.104, 17.57], [10.254, 0.168, 12.054], [4.062, 0.309, 11.766], [8.388, 6.076, 16.446], [7.737, 0.196, 11.182]]}, "structure_after_r2SCAN": {"cell_angstrom": [10.5, 10.5, 30.0], "elements": "Si O O Si Si Si Si O O Si Si O Si O O O O O O Si O O Si O O O O Si O Si O Si O O O O O O Si O O O Si O Si O Si Si O Si O Si Si O O Si O O O O O O O Si O Si O O O O O O O O O O Hf O O O O O O Hf Hf O Hf Hf Hf Hf O Hf O O Hf Hf Hf O O O O O O Hf Hf O O O O O O O Hf O O Hf O O O O O Hf O Hf O O O O O O O Hf O Hf O Hf Hf O O O Hf O Hf Hf Pb O Pb O Pb Sr Pb Sr Pb O O O O O O Pb", "tags": "1110011111001010100011011001101010001010101110000111001010011011011101011112112112111111121112112111212211211121221112212111221212211211211122111111111111111111", "positions_angstrom": [[2.795, 1.243, 11.224], [5.671, 3.386, 12.598], [1.984, 6.293, 10.107], [3.596, 3.694, 6.423], [5.059, 10.08, 8.243], [6.213, 4.368, 11.444], [7.123, 7.21, 16.13], [1.801, 0.312, 10.307], [0.849, 10.845, 14.404], [1.676, 7.491, 11.173], [6.963, 6.134, 8.011], [6.933, 4.547, 8.301], [0.409, 10.117, 10.69], [4.485, 0.013, 5.033], [6.887, 1.035, 13.088], [4.47, 0.942, 7.547], [1.891, 1.771, 12.448], [0.477, 1.61, 7.69], [4.698, 9.013, 7.096], [1.615, 8.083, 6.882], [5.561, 6.749, 15.926], [10.186, 5.736, 9.164], [4.222, 6.594, 6.376], [0.672, 4.47, 11.416], [4.947, 4.529, 10.394], [10.227, 4.294, 7.032], [6.672, 10.283, 8.41], [0.471, 1.319, 13.186], [6.778, 3.309, 14.885], [5.058, 1.201, 6.03], [7.485, 3.626, 10.671], [3.952, 9.093, 5.632], [9.881, 10.471, 9.48], [4.401, 7.62, 5.096], [2.312, 8.982, 5.673], [0.42, 6.954, 6.81], [1.157, 6.767, 12.528], [8.428, 6.353, 7.308], [4.395, 3.286, 9.473], [5.656, 6.439, 7.119], [0.48, 8.499, 10.712], [4.059, 3.789, 7.971], [4.331, 9.198, 11.335], [3.293, 2.462, 10.282], [7.109, 3.208, 9.144], [4.502, 2.638, 5.579], [7.608, 0.792, 7.511], [0.862, 3.185, 7.507], [8.03, 2.126, 8.382], [6.65, 7.302, 10.912], [2.876, 8.448, 11.576], [0.949, 5.02, 9.916], [9.959, 5.845, 7.549], [2.048, 3.235, 6.407], [7.602, 8.458, 11.52], [10.395, 0.1, 7.944], [7.02, 6.97, 9.372], [1.39, 3.783, 8.934], [3.802, 5.15, 5.775], [4.511, 9.701, 9.681], [5.114, 7.74, 10.948], [8.996, 0.065, 7.082], [10.05, 2.539, 13.506], [6.1, 2.329, 13.816], [0.916, 9.347, 7.683], [0.513, 5.236, 12.864], [5.73, 2.364, 9.319], [5.005, 9.042, 12.96], [6.688, 1.162, 6.195], [4.947, 1.416, 14.561], [2.917, 7.122, 7.291], [6.696, 5.886, 11.808], [2.777, 6.342, 17.244], [0.998, 0.653, 17.744], [9.32, 10.426, 20.103], [6.501, 0.695, 24.737], [4.12, 7.877, 17.01], [6.203, 3.885, 20.32], [8.431, 6.471, 23.097], [4.143, 1.372, 17.599], [3.01, 7.775, 15.164], [9.695, 4.431, 22.355], [4.941, 7.452, 18.849], [6.153, 0.802, 17.227], [7.712, 3.832, 18.862], [3.623, 2.737, 20.584], [2.74, 1.721, 18.981], [5.371, 5.747, 19.925], [-0.112, 2.845, 21.434], [5.028, 6.271, 23.606], [8.938, 8.035, 20.904], [5.387, 2.649, 21.758], [5.982, 10.125, 18.786], [3.341, 9.863, 23.565], [4.544, 9.155, 19.964], [10.126, 6.355, 21.61], [7.367, 8.049, 22.39], [3.424, 5.342, 19.85], [7.344, 0.415, 15.63], [1.4, 4.951, 14.209], [6.413, 5.273, 24.58], [9.238, 3.059, 17.638], [0.133, 7.972, 22.861], [5.261, 10.314, 23.546], [9.836, 1.465, 18.689], [6.475, 8.802, 20.721], [7.175, 3.138, 22.647], [5.976, 6.483, 21.762], [8.867, 2.666, 20.12], [6.2, 5.201, 18.166], [1.753, 2.934, 22.481], [8.203, 0.45, 17.998], [2.505, 1.006, 22.309], [5.826, 8.342, 23.717], [8.589, 5.611, 19.321], [9.419, 6.672, 17.883], [3.416, 8.117, 21.278], [6.146, 0.727, 21.929], [4.387, 4.558, 22.583], [0.358, 5.47, 17.04], [3.274, 7.003, 24.108], [2.645, 4.476, 21.597], [3.169, 9.196, 18.21], [7.882, 9.282, 19.197], [8.309, 9.729, 23.008], [9.653, 1.263, 22.452], [3.338, 10.73, 20.563], [8.665, 2.858, 24.686], [0.499, 6.699, 19.446], [1.601, 6.097, 22.074], [4.221, 1.749, 23.133], [1.716, 5.153, 18.638], [7.312, 8.219, 14.816], [7.943, 1.387, 23.567], [4.998, 9.602, 16.049], [9.904, 9.753, 21.91], [8.067, 4.514, 23.782], [9.738, 8.64, 18.135], [0.973, 1.54, 20.207], [6.518, 2.68, 17.658], [2.224, 8.13, 22.864], [1.219, 10.061, 22.613], [1.486, 6.451, 15.595], [6.121, 9.993, 14.428], [9.725, 10.019, 16.041], [9.494, 5.532, 13.292], [5.114, 4.041, 16.556], [2.212, 3.351, 18.017], [1.171, 9.014, 19.348], [2.862, 0.489, 15.693], [4.431, 6.922, 13.608], [9.118, 3.832, 15.265], [9.277, 7.768, 13.428], [0.937, 4.269, 20.305], [0.052, 7.726, 15.511], [7.436, 7.959, 17.553], [10.223, 0.269, 12.011], [4.004, 0.321, 11.733], [8.239, 6.039, 16.184], [7.667, 0.276, 11.105]]}, "run_times": ["melt and quench of 2 cells with the learned potential PET-MAD, 64 runs (160 atoms): 2,044 to 4,398 s each on 4 vCPUs (AMD EPYC, Intel Xeon).", "r²SCAN relaxation, 128 runs (160 atoms): 132 to 1,260 s each on 16 vCPUs (AMD EPYC, Intel Xeon).", "HSE06 single point, 4 runs (160 atoms): 402 to 963 s each on 16 vCPUs (AMD EPYC, Intel Xeon)."]}